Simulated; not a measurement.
{"formula": "CsKCl2", "space_group": "R-3m", "property": "effective masses", "method": {"name": "r²SCAN+rVV10 without spin–orbit coupling or phonons, as the bare bands' conductivity masses, averaged over each edge's carriers at 300 K", "program": "The DFT code and BoltzTraP2 26.3.1", "known_error": "We have no test on bands as narrow as its holes', whose masses depend strongly on the functional, and whose real carriers often hop as small polarons, while in our tests the electrons' masses of 12 semiconductors were 8% off HSE06's."}, "notes": ["A carrier's mass is the harmonic mean over directions.", "The distance to the next band is the least at one k-point, among the states within 0.1 eV of the edge.", "The remaining notes are on the crystal's structure and ground state.", "The gap of a halide in r²SCAN+rVV10 is typically 25 to 35% too narrow, by our tests."], "structure": {"cell": {"a": 4.603, "c": 23.19}, "sites": [["Cs", "3a", 0, 0, 0], ["K", "3b", 0, 0, 0.5], ["Cl", "6c", 0, 0, 0.2402]], "relaxed_in": "r²SCAN+rVV10", "starting_structure": "a calculated one from the Alexandria database"}, "values": {"electron_mass_mₑ": 0.44, "electron_masses_by_direction_mₑ": {"in the ab plane": 0.43, "along c": 0.47}, "electron_density_of_states_mass_mₑ": 0.43, "effective_density_of_conduction_states_at_300_K_per_cm3": 7.2e+18, "conduction_bottom_at": "Γ", "distance_to_the_next_conduction_band_eV": 1.5, "hole_mass_mₑ": 4.4, "hole_masses_by_direction_mₑ": {"in the ab plane": 4.9, "along c": 3.8}, "hole_density_of_states_mass_mₑ": 7.4, "effective_density_of_valence_states_at_300_K_per_cm3": 5e+20, "valence_top_at": "Γ", "distance_to_the_next_valence_band_eV": 0.0}, "ground_state": {"method": "r²SCAN+rVV10", "program": "dft", "energy_above_hull_meV_per_atom": 31, "magnetic_order": "none"}, "run_times": {"this_property": ["r²SCAN+rVV10 single point with band energies, 4 runs (4 atoms, 64 k-points): from 4 s (bands at 12 k-points) to 14 s (bands at 272 k-points) on 4 vCPUs (Intel Xeon), summing to 37 s.", "r²SCAN+rVV10 single point with band energies, 2 runs (4 atoms, 64 k-points, bands at 320 k-points): 3 to 6 s each on 16 vCPUs (AMD EPYC).", "BoltzTraP2, band interpolation and Boltzmann transport (4 atoms, 6 bands, 556 irreducible k-points): 23 s on 4 vCPUs (Intel Xeon).", "Together these used 6.4 vCPU-minutes."]}}